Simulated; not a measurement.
{"material": "amorphous Hf₆₃La₃₇ oxide", "nominal_atomic_percent": {"Hf": 22.38, "La": 13.14, "O": 64.48}, "how_its_cells_were_made": "The learned potential PET-MAD-S 1.6 cooled 6 melts of about 101 atoms (starting temperature 4300 to 4500 K) at 96 to 99 K/ps, with its pressure corrected to DFT's, to 45% of their starting temperature, and then to 300 K in a few ps. VASP, in r²SCAN+rVV10 without spin, then relaxed each glass's atoms and volume at 0 K. Springs kept the hot anions from pairing. So fast a quench leaves more disorder than a real glass has, and the composition may really crystallise or unmix.", "cells": 6, "density": {"method": "The volume that VASP's r²SCAN+rVV10 gave after the learned potential's quench.", "known_error": "It was 4% from the measured density (root mean square) in 45 oxide glasses and dense films.", "g_per_cm3": 8.14}, "thermal_conductivity": {"method": "Calculated by the harmonic theory of Allen and Feldman, in r²SCAN+rVV10 without spin, by our plane-wave PAW DFT code. That relaxed each cell's atoms again at its volume, to 0.003 eV/Å, and found its force constants by perturbation theory, at 500 eV and Γ. They were interpolated to 4×4×4 wavevectors, with the long-ranged forces of the Born charges. A mode's diffusivity sums its couplings to the others by the heat flux, and we gave that sum's delta function a Gaussian's standard deviation of 0.94 to 1 meV, which is four spacings of the lower half of the modes. The modes have Bose–Einstein statistics, and the structure is frozen at every temperature. Anharmonicity, the long free paths of sound waves, any electrons' heat and a film's interfaces are left out.", "known_error": "It usually reads low, and it failed its check on films. For about 55 bulk oxide glasses at room temperature, it gave a median 0.8 of the measured value, and 0.65 to 1.1 for eight in ten. About a quarter of those were measured as diffusivities, which we multiplied by our own heat capacities. For 19 oxide and nitride films the median was 0.8 too, but that range was 0.5 to 1.6, and it predicted the changes between one laboratory's films no better than assuming none. In–Zn and In–Ga–Zn oxides read 0.45 to 0.75, and no oxide of Hf or Zr could be checked. Other temperatures are nearly unchecked, and the cold values can be much lower still, as Si₃N₄'s was at 100 K.", "numerical_tests": "In tests on three to fourteen oxide cells each, other k-points, a higher cutoff or HSE06 moved the value at 300 K by under 2%. Twice the atoms moved Al₂O₃'s by 2%, and SiO₂'s by −1 ± 8%. VASP's force constants, with our own sum, agreed within 3% in two cells.", "cautions": ["Some of these results are doubtful; see the notes after them."], "at_300_k_w_per_m_k": 0.782, "its_standard_error_over_the_cells": 0.008, "by_cell_at_300_k_w_per_m_k": {"1": 0.779, "2": 0.753, "3": 0.778, "4": 0.813, "5": 0.785, "6": 0.786}, "thermal_diffusivity_at_300_k_mm2_per_s": 0.333, "by_temperature_w_per_m_k": {"100 K": 0.416, "150 K": 0.558, "200 K": 0.661, "250 K": 0.732, "300 K": 0.782, "400 K": 0.842, "500 K": 0.875, "600 K": 0.894}, "notes_on_the_results": {"cautions": ["In cells 5 and 6, some interpolated modes away from Γ are imaginary, and are left out."]}}, "minimum_thermal_conductivity": {"method": "Cahill and Pohl's formula, for comparison, with the speeds of sound from Voigt's averages of VASP's r²SCAN+rVV10 elastic constants. For those a learned potential proposed how the ions follow a strain.", "known_error": "For about 75 oxides and nitrides, the value at 300 K was a median 1.0 times the measured one, and 0.7 to 1.6 for eight in ten. Such cells' Young's moduli average about a fifth under the measured ones, so the speeds are probably a tenth low.", "longitudinal_and_transverse_speeds_km_per_s": [4.55, 2.3], "at_300_k_w_per_m_k": 0.8, "at_high_temperature_w_per_m_k": 0.88}, "thermodynamics": {"method": "Our harmonic sums over the same r²SCAN+rVV10 modes of our DFT code, at constant volume.", "known_error": "They weren't checked against measurements. They leave out anharmonicity, expansion, the glass transition and the configurational entropy.", "heat_capacity_j_per_g_k": {"100 K": 0.133, "150 K": 0.191, "200 K": 0.235, "250 K": 0.266, "300 K": 0.288, "400 K": 0.316, "500 K": 0.331, "600 K": 0.341}, "vibrational_entropy_at_300_k_j_per_k_and_mole_of_atoms": 22.7, "zero_point_energy_mev_per_atom": 60.7}, "vibrations": {"method": "Our sums over the same harmonic r²SCAN+rVV10 modes and Allen–Feldman diffusivities of our DFT code, with the cells pooled. A participation ratio is 1 where all atoms share a mode's energy equally.", "known_error": "They weren't checked against measurements. In four cells of various glasses, VASP's wavenumbers agreed within about 5 cm⁻¹ (root mean square). So small a cell describes the lowest band poorly, and overstates a localised mode's participation ratio.", "columns": ["per cent of the modes", "their mean diffusivity in mm²/s", "per cent of the conductivity at 300 K", "their mean participation ratio at Γ", "per cent of the infrared intensity at Γ, by the Born charges of every cell"], "by_wavenumber_per_cm": {"0 to 50": [2.7, 0.703, 7.1, 0.21, 0.3], "50 to 100": [10.1, 0.457, 17.4, 0.26, 1.3], "100 to 150": [11.6, 0.389, 16.6, 0.29, 2.7], "150 to 200": [10.2, 0.316, 11.6, 0.34, 5.3], "200 to 250": [8.3, 0.227, 6.5, 0.36, 7.7], "250 to 300": [7.1, 0.269, 6.3, 0.34, 15.6], "300 to 350": [7.3, 0.303, 6.8, 0.32, 18.7], "350 to 400": [7.1, 0.31, 6.4, 0.32, 13.6], "400 to 450": [6.9, 0.311, 5.8, 0.31, 10.6], "450 to 500": [6.6, 0.3, 4.9, 0.3, 7.7], "500 to 550": [6.1, 0.293, 4.1, 0.29, 6.1], "550 to 600": [5.1, 0.291, 3.1, 0.28, 4.4], "600 to 650": [3.3, 0.274, 1.7, 0.26, 2.3], "650 to 700": [2.9, 0.208, 1.0, 0.22, 1.4], "700 to 750": [2.9, 0.131, 0.6, 0.16, 1.4], "750 to 800": [1.6, 0.069, 0.2, 0.09, 0.7], "800 to 850": [0.2, 0.01, 0.0, 0.04, 0.2], "850 to 900": [0.1, 0.024, 0.0, 0.03, 0.0]}}, "dielectric_response": {"method": "Perturbation theory in r²SCAN+rVV10 by our DFT code, on a shifted 2×2×2 mesh, with the ions' part from the harmonic modes at Γ. One soft mode can dominate that part in a cell, so these are medians over every cell.", "known_error": "These weren't themselves checked against measurements. In 356 oxide cells both constants were a median 2% above those of a method in VASP, whose static constant erred by about 25% against measured oxides. That one was 1.6 to 1.8 times too high for five of nine films with much La or Zr, and only 0.4 to 0.6 of the four highest measured constants, those of Nb₂O₅, SrTa₂O₆, LaLuO₃ and a bismuth borate.", "electronic_dielectric_constant": 4.27, "static_dielectric_constant": 23.0, "mean_born_charges_e": {"Hf": 4.84, "La": 4.25, "O": -2.55}}, "run_times": ["r²SCAN+rVV10 relaxation, perturbation theory with a field and Allen–Feldman sums in our DFT code, 6 runs (96 to 104 atoms): 759 to 1,074 s each on 16 vCPUs (AMD EPYC)."]}